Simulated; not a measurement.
{"formula": "LiZnF4", "space_group": "P2_1/c", "property": "electric field gradients and quadrupole couplings", "method": {"name": "r²SCAN", "program": "dft", "known_error": "In our tests on 74 crystals, none a known magnet or with a U, 83 quadrupole couplings lay typically 10% from the measured ones, but small ones can be far off, and in four salts with nearly degenerate d orbitals Fe's Mössbauer splittings were mostly 1.6 to 3 times too large."}, "notes": ["The gradients are for atoms at rest. Vzz is the tensor's principal value of largest size. A coupling is the size of eQVzz/h, for the isotope's tabulated quadrupole moment Q (Stone, IAEA, INDC(NDS)-0833, 2021). A site's number counts its element's sites in the structure's order.", "The gradients are those of the magnetic state, whose order, uneven filling of the orbitals or slight distortion can give a site a gradient or an asymmetry that the structure's symmetry forbids. Where it makes a site's atoms differ, the largest is given. An NQR line leaves out the hyperfine field of that order, which would split it.", "The remaining notes are on the crystal's structure and ground state.", "r²SCAN can choose the wrong magnetic order, or give one to a crystal that really has none."], "caution": "Some of these results are doubtful; see the notes after them.", "values": {"sites": {"Li": {"Vzz_1e21_V_per_m2": 0.028, "asymmetry": 0.83, "isotope": "7Li", "quadrupole_coupling_size_MHz": 0.027, "highest_NQR_line_MHz": 0.015}, "Zn": {"Vzz_1e21_V_per_m2": -4.91, "asymmetry": 0.24, "Vzz_axis": "at 84° to its shortest bond (to F)", "isotope": "67Zn", "quadrupole_coupling_size_MHz": 14.5, "highest_NQR_line_MHz": 4.3}, "F1": {"Vzz_1e21_V_per_m2": 17.5, "asymmetry": 0.31}, "F2": {"Vzz_1e21_V_per_m2": 15.9, "asymmetry": 0.36}}}, "structure": {"cell": {"a": 5.377, "b": 4.589, "c": 5.633, "beta": 113.21}, "sites": [["Li", "2a", 0, 0, 0], ["Zn", "2d", 0.5, 0, 0.5], ["F", "4e", 0.1654, 0.1806, 0.3528], ["F", "4e", 0.3528, 0.7136, 0.6448]], "relaxed_in": "r²SCAN", "starting_structure": "a calculated one from the Alexandria database"}, "ground_state": {"method": "r²SCAN", "program": "dft", "energy_above_hull_meV_per_atom": 24, "magnetic_order": "ferromagnetic"}, "notes_on_the_results": {"notes": ["Where the asymmetry is near 1, Vzz's sign and axis say little.", "The remaining notes are on the crystal's structure and ground state.", "In r²SCAN, a gap as narrow as this crystal's is often half the real one, or less."]}, "run_times": {"this_property": ["r²SCAN single point with electric field gradients (12 atoms, 288 k-points, spin-polarised): 24 s on 16 vCPUs (Intel Xeon)."]}}